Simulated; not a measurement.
{"defect": "a dangling bond on Si, backed by three O", "passivant": "F", "place": "3.5 Å into the amorphous SiO₂ from interface 1, Si(110) under SiO₂", "stack": "SiO₂ on Si(110) (model 2)", "series": ["one dangling bond's passivants (at H124, a dangling bond on Si, backed by three O) in a stack of SiO₂ on Si(110) (model 2), by the passivant"], "model": "The clean cell has 230 atoms and is 10.9 × 11.5 Å in the plane. It repeats 20 Å of Si and 10 Å of amorphous SiO₂, with no vacuum. In the plane the Si has r²SCAN's lattice constant (a = 5.444 Å). The film is one small, fully bonded network of about 2.4 g/cm³, which stands in for the glass. The channel's atoms with one, two and three bonds to O number 5, 1 and 6 at interface 1, and 3, 2 and 6 at interface 2. The cell is one of 48 networks that were annealed by switching bonds under a model of springs, with four H atoms on chosen sorts of site. The learned potential PET-MAD relaxed the lowest, and r²SCAN chose among eight for a low energy, a clean gap, a small field in the channel and a usual density. The cell was aged until 47 anneals and pushes with PET-MAD proposed nothing that r²SCAN put 0.01 eV lower. r²SCAN then relaxed its atoms and its period. A real interface has many local structures, and this is only one.", "method": "Plane-wave PAW DFT in our DFT code, with waves that fade out about a cutoff of 510 eV and end at 561, the one k-point (¼, ¼, ¼) and 0.01 eV of Gaussian smearing. The meta-GGA r²SCAN and the screened hybrid HSE06 each relaxed all the atoms, at a fixed lattice. The learned potential PET-MAD, which knows no charge, relaxed 11 starts of the bare defect and 40 with the passivant, and proposed their forms. Rough neutral single points, and then the relaxed states' orbitals, suggested which charges could be stable with the Fermi level between about -1.6 and 2.7 eV on HSE06's scale below. No charge past ±4 was tried, nor past ±2 in a cell that differs from the clean one only by an O atom or an added H. r²SCAN relaxed the likeliest forms, and any that were built by rule, with the charge +1, 0 or −1 when bare and 0 with the passivant. In each charge that the passivated one held, it also relaxed any new form among the lowest two that another learned potential found from those forms and 32 or more distortions. For the passivated defect that search had two rounds, whose starts and forms are counted together, repeats included. The second had more and other distortions, and handed up to twice as many forms to r²SCAN. HSE06 relaxed the lowest of them, and further starts. Each charge's lowest state was then solved again with a free spin and a search for lower electronic states. A charge counts only if it stays at the defect, and its periodic images are removed by this study's own solution of Komsa and Pasquarello's model for layered dielectrics. The single points are only of the charges that HSE06 holds. So small a cell can't show a shallow level. A layer's band edges are calculated apart, in the same functional on a k-mesh, and lined up by the potential at its inner atoms. They are the bulk material's, and lack a thin layer's confinement, though a monolayer's are those of the lone sheet. A crystal's have r²SCAN's shift from spin–orbit coupling, which nothing else has, and a glass's lie in the tails of its bands. No energy has vibrations or temperature.", "known_errors": "Against 10 measured activation energies of H₂'s reaction with dangling bonds and of the H's loss, with zero-point terms, HSE06 was 0.35 eV off on average (16% of their size). That missed our marks, but beat predicting no change between like cases. The others' mean misses were: HISS 0.36 eV (17%), r²SCAN 0.39 eV (18%). At the Si and Ge of a channel, its barriers counted from H₂ in the gas were on average 0.33 eV too low (21%), and its energies to free an H atom 0.48 eV too high (18%). Some of the measured barriers count from H₂ dissolved in the oxide, which could move that first error by 0.1 eV (6%) either way. Those are all in Si, SiGe, SiC or SiO₂, and no other material's, passivant's or step's energy was checked. r²SCAN's anharmonic X–H stretches were on average 2.6% from 12 measured ones, some of them on free surfaces. That failed our check, as it did no better between like cases than predicting no change. Against 10 measured levels of dangling bonds at Si and SiC under SiO₂, HSE06 was 0.58 eV off on average (28% of the gap). That failed our check, as it did no better between like cases than predicting no change. On Si its +1/0 levels were on average 0.31 eV too low (28%), and its 0/−1 levels 0.13 eV too high (12%). On SiC those of a C adatom over a second-layer C, which may not be the measured centre, were 2.01 eV too high (62%). Against 46 measured levels of main-group defects in bulk crystals, placed in the middle of such stacks' channels, HSE06 gave a value for 43, and was 0.13 eV off on average (7% of the gap). That missed our marks, but beat predicting no change between like cases. Against 24 measured levels of transition metals placed likewise, HSE06 was 0.18 eV off on average (13% of the gap). That passed our check. Against 9 measured levels in insulators, which are less surely assigned, HSE06 gave a value for 7, and was 0.54 eV off on average (8% of the insulator's calculated gap), mostly too low. That missed our marks, but beat predicting no change between like cases. Against 36 measured valence offsets at insulators, HSE06 was 0.73 eV off on average (36% of their size), mostly too low. That missed our marks, but beat predicting no change between like cases. HSE06's isotropic hyperfine couplings were a median of 22% from 9 measured ones. That missed our marks, but beat predicting no change between like cases. This stack's HSE06 barrier for holes from Si into amorphous SiO₂, as a mean over its interfaces, is 0.81 eV (18%) under the median of 4 laboratories' measurements. This stack's HSE06 barrier for electrons from the valence edge of Si into amorphous SiO₂, as a mean over its interfaces, is 0.43 eV (10%) under the median of 2 laboratories' measurements. A 4×4 k-mesh moved r²SCAN's formation energies of seven defects by up to 0.03 eV (about 1%) in a stack on Si that is 12 Å wide, and a Si vacancy's by 0.18 eV (about 5%) in one of 11 Å. The search for forms had one round unless the method says two, and it can miss a lower one, above all in a glass. After one round, a harder search put some charge over 0.1 eV lower in r²SCAN in 18 of 70 random defects, by 0.55 eV on average (19% of those formation energies) and up to 1.3. After two, a third round did so in 8 of 50 others, by 0.47 eV on average (23% of those formation energies) and up to 1.0. A state with fewer than two unpaired electrons had our DFT code's light search for lower electronic states, and its standard one lowered none of 180 such states. In 139 defects, VASP's r²SCAN levels on the same structures differed by 0.02 eV on average (0.8% of the first layer's HSE06 gap). In 73 cases drawn at random, a wider search from another seed found a passivated form over 0.1 eV lower in r²SCAN for 21, by up to 3.44 eV (74% of its binding energy). In 69 cases, VASP's r²SCAN binding energy on the same structures differed by 0.03 eV on average (0.5%).", "notes": ["The stack was built round an H atom at this site, so a larger passivant may have less room than one that was there as the insulator grew.", "In each charge the search preferred forms in which the passivant stays as a cap on that atom. One with other bonds can be lower.", "The lone interstitial: In HSE06's charge −1 it brings the new bond Si12–F231.", "Bare: The defect may have further levels in its own layer's wider gap, since a charge whose orbital lies in the bands of Si can't be kept on it here.", "Bare: At a level outside the gap of Si, one of the two charges would in time give its carrier to those bands. It stays at the defect here, since this thin cell's gap is wider or its own atoms hold it.", "With the passivant: No other charge was run, as no form had an orbital at the defect that could take one in that range. This cell can't show a shallow level.", "With the passivant: The defect may have further levels in its own layer's wider gap, since a charge whose orbital lies in the bands of Si can't be kept on it here.", "Bare: In a separate study of the same states, a cell of twice the area moved HSE06's level +1/0 by +0.19 eV (17% of the gap). So the levels aren't converged to better than that."], "conventions": "Edges, levels and orbitals count from each functional's own valence edge of Si, where that layer comes nearest to the bare defect, though a lone interstitial inside that layer counts from the edge at its own place. A built-in field makes that edge vary with depth, which moves any energy that changes the charge. A binding energy is what it takes to remove the passivant, and a reaction energy is negative where passivation gives energy off. An energy at an edge or at mid-gap has the Fermi level there in Si, and each defect in its lowest held charge. Atoms keep their numbers in the clean stack, added ones follow those, and z runs across the layers. Each near atom is at its periodic image nearest the defect, so a bond may cross the cell's edge. An IAO charge is an atom's charge in our DFT code's intrinsic atomic orbitals.", "band_edges_eV": {"HSE06": {"Si": {"valence": 0.0, "conduction": 1.13}, "amorphous SiO₂": {"valence": -3.66, "conduction": 3.81}}, "HISS": {"Si": {"valence": 0.0, "conduction": 1.41}, "amorphous SiO₂": {"valence": -4.16, "conduction": 4.38}}, "TASK": {"Si": {"valence": 0.0, "conduction": 1.0}, "amorphous SiO₂": {"valence": -3.47, "conduction": 5.02}}, "r²SCAN": {"Si": {"valence": 0.0, "conduction": 0.76}, "amorphous SiO₂": {"valence": -3.06, "conduction": 3.3}}, "G₀W₀ from HSE06, in the bulk crystal, on HSE06's scale, with no like correction to the defect's levels": {"known_error": "G₀W₀'s edges aren't shown to be better than the hybrids'. It has no vertex terms or vibrations, its gap of Si is 1.41 eV, or 26% over the 1.12 measured at room temperature, and a start from r²SCAN made seven crystals' gaps 6 to 15% narrower.", "Si": {"valence": -0.55, "conduction": 0.86}}}, "binding_energy_eV": {"against a free F atom": {"with both in charge 0": {"HSE06": 6.61, "HISS": 6.77, "r²SCAN": 6.75}, "at the valence edge": {"HSE06": 5.9, "HISS": 5.87, "r²SCAN": 6.37}, "at mid-gap": {"HSE06": 6.46, "HISS": 6.58, "r²SCAN": 6.75}, "at the conduction edge": {"HSE06": 6.61, "HISS": 6.77, "r²SCAN": 6.75}}, "against interstitial F, as found at one place 2.4 Å into the amorphous SiO₂": {"at the valence edge, where HSE06 gives that the charge −1": {"HSE06": 3.84, "r²SCAN": 3.74}, "at mid-gap, where HSE06 gives that the charge −1": {"HSE06": 3.84, "r²SCAN": 3.74}, "at the conduction edge, where HSE06 gives that the charge −1": {"HSE06": 3.41, "r²SCAN": 3.37}}}, "reaction_energy_at_mid-gap_eV": {"exchanging atoms with F₂ molecules": {"HSE06": -5.69, "HISS": -5.93, "r²SCAN": -5.89}, "from HF, giving off 1/2 H₂": {"HSE06": -2.78, "HISS": -2.89, "r²SCAN": -3.07}}, "effect on the gap of Si": {"bare, it has a deep level in the gap; with the passivant, it is neutral across the gap": ["HSE06", "HISS", "r²SCAN"]}, "lowest_held_charges_as_the_Fermi_level_rises_through_that_gap": {"bare": {"HSE06": ["+1", "0"], "HISS": ["+1", "0"], "TASK": ["+1", "0"], "r²SCAN": ["+1", "0"]}, "passivated": {"HSE06": ["0"], "HISS": ["0"], "r²SCAN": ["0"]}}, "charge_transition_levels_eV": {"bare": {"0/−1": {"HSE06": 1.98, "HISS": 2.38, "TASK": 2.11}}, "passivated": "No deep level was found."}, "agreement_of_the_functionals": {"spread_of_the_binding_energy_at_mid-gap": "0.29 eV, or 4% of HSE06's binding energy", "all_give_the_reaction_with_the_elements_one_sign": true, "all_give_one_effect_on_the_gap": true}, "bare_at_mid-gap_in_HSE06": [{"charge": "+1", "net_spin_moment_mu_B": 0, "atoms": [{"atom": "Si123", "bonds_angstrom": {"O199": 1.587, "O180": 1.597, "O189": 1.613, "O193": 1.844}, "bond_angles_degrees": [100.0, 100.8, 110.9, 111.0, 114.7, 118.8], "iao_charge": 1.83, "iao_charge_in_the_clean_stack": 1.56}], "new_bonds_angstrom": {"Si123–O193": 1.84}, "largest_move_of_a_host_atom_angstrom": {"within 5 Å": 1.13, "beyond": 0.54}, "included_correction_for_periodic_images_eV": 0.14}], "passivated_in_HSE06": [{"charge": "0", "net_spin_moment_mu_B": 0, "atoms": [{"atom": "F231", "bonds_angstrom": {"Si123": 1.567}, "iao_charge": -0.54}, {"atom": "Si123", "bonds_angstrom": {"F231": 1.567, "O189": 1.608, "O199": 1.61, "O180": 1.627}, "bond_angles_degrees": [104.1, 105.6, 110.1, 111.2, 112.3, 113.1], "iao_charge": 1.9, "iao_charge_in_the_clean_stack": 1.56}], "new_bonds_angstrom": {"Si123–F231": 1.57}, "largest_move_of_a_host_atom_angstrom": {"within 5 Å": 0.15, "beyond": 0.04}, "included_correction_for_periodic_images_eV": 0.0, "near_atoms_angstrom": {"F231": [0.27, 0.66, 0.33], "Si123": [-0.27, -0.66, -0.33], "O199": [1.05, -1.5, -0.68], "O180": [-1.2, -1.37, 0.8], "O189": [-1.1, -0.3, -1.66], "Si143": [-1.34, -1.23, 2.42], "O218": [-0.45, 3.02, 0.68], "Si128": [2.66, -1.46, -0.86], "O211": [-1.55, 0.31, 2.83], "O159": [1.34, 2.71, -1.33], "O219": [0.07, -1.71, 3.07], "O160": [1.76, 0.37, 3.04], "O222": [3.19, -0.1, -1.54], "Si146": [-2.05, 0.16, -2.91], "Si117": [0.24, 3.68, -0.62], "O207": [-3.02, 2.45, 0.32], "Si4": [-1.95, 3.23, 1.23], "O193": [-0.27, -4.07, -0.66], "O169": [-2.62, -2.93, -1.63]}}], "run_times": ["r²SCAN relaxation in our DFT code, 8 runs (229 to 230 atoms): 39 to 382 s each on 16 vCPUs (AMD EPYC, Intel Xeon).", "search of the defect's forms with the learned potential PET-MAD, 5 runs (229 to 231 atoms): 239 to 564 s each on 16 vCPUs (AMD EPYC, Intel Xeon).", "r²SCAN single point with a search for lower states in our DFT code, 5 runs (229 to 230 atoms): 93 to 1,145 s each on 16 vCPUs (AMD EPYC, Intel Xeon).", "r²SCAN rough single points on the proposed forms in our DFT code, 10 runs (229 to 231 atoms): 80 to 120 s each on 16 vCPUs (AMD EPYC 9755, Intel Xeon, Intel Xeon 6975P-C).", "HSE06 relaxation in our DFT code (230 atoms): 251 s on 16 vCPUs (AMD EPYC).", "HSE06 single point with a search for lower states in our DFT code, 4 runs (229 to 230 atoms): 29 to 35 s each on one H200.", "HSE06 relaxation in our DFT code, 3 runs (229 atoms): 14 to 24 s each on one H200.", "HISS single point with a search for lower states in our DFT code, 4 runs (229 to 230 atoms): 41 to 109 s each on one H200.", "TASK single point with a search for lower states in our DFT code, 4 runs (229 to 230 atoms): 103 to 338 s each on 16 vCPUs (AMD EPYC, Intel Xeon).", "r²SCAN relaxation in our DFT code, 15 runs (230 to 231 atoms): 10 to 22 s each on one H100.", "relaxations with a learned potential, and not DFT, 4 runs (230 to 231 atoms): 5 to 28 s each on one shared H100.", "r²SCAN single point with a search for lower states in our DFT code, 3 runs (230 to 231 atoms): 11 s each on one H100.", "HSE06 relaxation in our DFT code, 3 runs (230 to 231 atoms): 14 to 17 s each on one H100.", "HSE06 single point with a search for lower states in our DFT code, 2 runs (230 to 231 atoms): 29 to 30 s each on one H100.", "HISS single point with a search for lower states in our DFT code (230 atoms): 44 s on one H100."]}